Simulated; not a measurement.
{"formula": "VS2", "space_group": "Fmm2", "property": "magnetocrystalline anisotropy and orbital moments", "method": {"name": "r²SCAN with spin–orbit coupling, by second variation with a local stand-in for r²SCAN's exchange–correlation kernel in the spins' response", "program": "dft", "known_error": "Our tests hardly cover such a crystal, and so don't give its error."}, "notes": ["Orbital moments are means over a site's atoms, within atomic spheres, in second variation, and positive where parallel to the atom's spin.", "The finest k-mesh has 1,800 points, with 70 empty bands and a smearing of 0.05 eV.", "The anisotropy is for 0 K, and includes the dipolar energy. We haven't tested the orbital moments against measurements.", "The remaining notes are on the crystal's structure and ground state.", "r²SCAN+rVV10 can choose the wrong magnetic order, or give one to a crystal that really has none."], "caution": "Some of these results are doubtful; see the notes after them.", "structure": {"cell": {"a": 3.181, "b": 12.305, "c": 5.487}, "sites": [["V", "4a", 0, 0, 0], ["S", "8c", 0, 0.1203, 0.3336]], "relaxed_in": "r²SCAN+rVV10", "starting_structure": "a calculated one from the Open Quantum Materials Database"}, "values": {"anisotropy_constant_MJ_per_m3": 0.0032, "anisotropy_energy_meV_per_magnetic_atom": 0.0011, "hard_axis": "b", "direction_is_clear_of_the_known_error": false, "orbital_moments_μB": {"spins along a": {"V": -0.004}, "spins along c": {"V": -0.004}}}, "ground_state": {"method": "r²SCAN+rVV10", "program": "dft", "energy_above_hull_meV_per_atom": 18, "magnetic_order": "antiferromagnetic"}, "notes_on_the_results": {"notes": ["In the calculated order, spins are parallel out to 5.50 Å, and opposed in 2/5 of the V–V pairs at 6.35 Å and in all at 6.74 Å. The real crystal's pattern can be another.", "These values may be far off, even in sign, since it is an insulator whose V has 0 of one spin's d orbitals, and none of the other's, over 80% full.", "Spin–orbit coupling is added to the collinear state by second variation. In r²SCAN the spin moments within atomic spheres are V ±0.92, S ±0.06 μB. Without spin–orbit coupling, and on a rough k-mesh, the gap is about 0.2 eV.", "The easiest direction comes out as a. Spins along c cost 0.0011 meV per magnetic atom more, and along b, the hardest, 0.1335. The barrier between the first two is K = 0.0032 MJ/m³, to within about 0.0018 from the k-points and their smearing. K is too near its error, so which direction is easier isn't settled.", "In meV per magnetic atom, the energy along c less that along a is made of +0.0011 from spin–orbit coupling in second variation and +0.0000 from the dipolar fields of every atom's moment, an anion's too (without a sample's shape). Half the change in each element's spin–orbit energy is V +0.0004, S +0.0007. That splits what two elements cause together equally between them, and would add up to the first part if second order were exact.", "The DFT code's own check of how the spins respond is poor here, so second variation may be far off a self-consistent result.", "The remaining notes are on the crystal's structure and ground state.", "The crystal's relaxation moved far from the starting structure.", "Calculated moments can open a gap as narrow as this crystal's in one that is really a metal, as r²SCAN's do in TaSe₂, though a real gap may also be wider."]}, "run_times": {"this_property": ["r²SCAN single point with force-theorem magnetic anisotropy (6 atoms, 225 k-points, spin-polarised): 41 s on 4 vCPUs (AMD EPYC).", "r²SCAN single point with force-theorem magnetic anisotropy (6 atoms, 225 k-points, 1,800-point k-mesh for the non-self-consistent bands, spin-polarised): 55 s on 16 vCPUs (AMD EPYC).", "pymatgen, Ewald sums of magnetic dipoles: 1 s on 4 vCPUs (AMD EPYC).", "Together these used 17 vCPU-minutes."]}}